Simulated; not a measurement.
{"formula": "SrCa2WO6", "space_group": "R3", "property": "spin–orbit splittings at the band edges", "method": {"name": "r²SCAN with spin–orbit coupling", "program": "dft", "known_error": "In our tests on 11 semiconductors with no atom heavier than tellurium, r²SCAN's split-off energies were typically 5% under the measured ones (in Carrier and Wei, arXiv:cond-mat/0403409), while its gaps are usually too narrow, and its spin splittings have had only one test against measurement (Sakano et al., arXiv:1205.3005)."}, "notes": ["The bands, and so the gap, were made self-consistent with spin–orbit coupling, with no atom moved.", "Coordinates of k are in the reciprocal axes of the conventional cell.", "The remaining notes are on the crystal's structure and ground state.", "In a wide-gap oxide of Ti, V, Nb, Ta, Mo or W, the gap in r²SCAN is typically 0 to 15% below the measured edge of absorption, by our tests.", "With spin–orbit coupling a gap in r²SCAN is usually too narrow, so it needn't be nearer the real one than the gap without."], "structure": {"cell": {"a": 5.742, "c": 14.937}, "sites": [["Sr", "3a", 0, 0, 0], ["Ca", "3a", 0, 0, 0.2203], ["Ca", "3a", 0, 0, 0.7256], ["W", "3a", 0, 0, 0.5159], ["O", "9b", 0.0668, 0.3649, 0.1183], ["O", "9b", 0.0734, 0.6706, 0.2679]], "relaxed_in": "r²SCAN", "starting_structure": "a calculated one from the Alexandria database"}, "values": {"r²SCAN_gap_without_the_coupling_eV": 3.97, "r²SCAN_gap_with_the_coupling_eV": 3.82, "valence_top_at": "zone-boundary point k = (0, 0, 1.5)", "conduction_bottom_at": "near k = (0.31, −0.08, 0.33)", "valence_spin_splitting_meV": 0, "valence_spin_splitting_coefficient_α_eV_Å": "under 0.05", "conduction_split_off_energy_eV": 0.47, "conduction_spin_splitting_meV": 150}, "ground_state": {"method": "r²SCAN", "program": "dft", "energy_above_hull_meV_per_atom": 81, "magnetic_order": "none"}, "notes_on_the_results": {"notes": ["Without the coupling, the conduction edge at Γ has three levels within 153 meV. With it, the second pair of levels there lies 116 meV higher than the first, and the third 538 meV higher. That fits one threefold level which the crystal field has split, with a split-off energy of 465 meV, though the levels' orbitals weren't examined.", "Without the coupling, the valence edge isn't a threefold level that lies clear of the other bands, so it gets no split-off energy.", "Spins at the valence edge: the band's two branches lie within 1 meV of each other. Near the zone-boundary point k = (0, 0, 1.5) they have no splitting that is linear in k, or one with a coefficient under 0.05 eV Å. The fit gives about 0.012, which is too small to be resolved here.", "Spins at the conduction edge: the band's two branches lie 147 meV apart. The edge is a valley away from the k-points at which time reversal makes them meet, so it has no linear coefficient. Of such points the band comes nearest to the edge at Γ, 39 meV higher, near which its branches part by 2αk, with α of 0.23 eV Å across [0 0 1] and 0.06 along it."]}, "run_times": {"this_property": ["r²SCAN+SOC single point with band energies (10 atoms, 4×4×4 k-mesh, with a search for the band edges over many further k-points): 15 s on 16 vCPUs (AMD EPYC)."]}}